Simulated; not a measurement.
{"formula": "LaPtSbO6", "space_group": "P312", "property": "Seebeck coefficient against doping and temperature", "of": {"carriers": "electrons"}, "method": {"name": "Boltzmann equation at a constant relaxation time, on HSE06's bands with spin–orbit coupling, as our own script fitted them to its levels and r²SCAN's", "program": "The DFT code and BoltzTraP2 26.3.1", "known_error": "In our only tests with gaps over 1 eV in r²SCAN, on three oxides and TiCoSb, whose gaps reach 2.2 eV, it fell short of all 14 measured coefficients, typically by a third."}, "notes": ["BoltzTraP2 interpolated the bands from 76 k-points that symmetry leaves distinct, and misses further points near the edges by about 2 meV.", "Each mass is that of one parabolic band with as many electrons and the same conductivity or Seebeck coefficient.", "The values without an axis are for grains of all orientations side by side.", "While one sign of carrier conducts, the coefficient depends on how the relaxation time changes with energy, and not on its length. The second set of values has scattering in proportion to the density of states, which in doped crystals missed measurements by more, nearly always falling short, and sometimes had the wrong sign.", "Doping only moves the Fermi level in the static crystal's bands, which is crude at 10²¹ per cm³. Phonon drag and polarons are left out, and whether the crystal can be so doped or so heated isn't calculated.", "The remaining notes are on the crystal's structure and ground state.", "In our tests on compounds of Rh, Ir, Pd, Pt or Au with oxygen or a halogen, the gap in r²SCAN was typically 30 to 50% narrower than HSE06's, which may itself be too wide."], "caution": "Some of these results are doubtful; see the notes after them.", "structure": {"cell": {"a": 5.274, "c": 5.214}, "sites": [["La", "1a", 0, 0, 0], ["Pt", "1d", "1/3", "2/3", 0.5], ["Sb", "1f", "2/3", "1/3", 0.5], ["O", "6l", 0.3657, 0.0026, 0.2899]], "relaxed_in": "r²SCAN", "starting_structure": "a calculated one, made by putting other elements into a structure from the Materials Project or the Crystallography Open Database and relaxing it with the learned potential PET-OMat"}, "values": {"net_doping_per_cm3": [1e+18, 1e+19, 1e+20, 1e+21], "seebeck_coefficient_microvolt_per_K": {"300 K": [-641, -444, -260, -121], "600 K": [-762, -564, -368, -184], "900 K": [-807, -609, -411, -216]}, "seebeck_coefficient_with_scattering_by_density_of_states_microvolt_per_K": {"300 K": [-523, -326, -145, -42], "600 K": [-663, -465, -272, -115], "900 K": [-738, -540, -344, -165]}, "seebeck_coefficient_by_axis_microvolt_per_K": {"a": {"300 K": [-638, -441, -256, -119], "600 K": [-760, -562, -366, -183], "900 K": [-805, -607, -409, -215]}, "c": {"300 K": [-665, -469, -287, -134], "600 K": [-779, -580, -384, -194], "900 K": [-817, -618, -420, -223]}}, "conductivity_over_relaxation_time_1e18_per_ohm_m_s": {"300 K": [0.013, 0.13, 1.2, 9.6], "600 K": [0.0092, 0.091, 0.9, 8.0], "900 K": [0.0072, 0.072, 0.72, 6.7]}, "conductivity_over_relaxation_time_by_axis_1e18_per_ohm_m_s": {"a": {"300 K": [0.018, 0.18, 1.7, 12], "600 K": [0.012, 0.12, 1.2, 10], "900 K": [0.0093, 0.093, 0.92, 8.5]}, "c": {"300 K": [0.0045, 0.045, 0.43, 4.1], "600 K": [0.0037, 0.037, 0.37, 3.5], "900 K": [0.0031, 0.031, 0.31, 2.9]}}, "fermi_level_above_the_conduction_band_bottom_eV": {"300 K": [-0.12, -0.06, 0.0, 0.09], "600 K": [-0.32, -0.2, -0.08, 0.06], "900 K": [-0.55, -0.37, -0.19, 0.0]}, "conductivity_mass_in_electron_masses": {"300 K": [2.1, 2.1, 2.3, 2.9], "600 K": [3.1, 3.1, 3.1, 3.5], "900 K": [3.9, 3.9, 3.9, 4.2]}, "seebeck_mass_in_electron_masses": {"300 K": [3.1, 3.2, 3.4, 4.6], "600 K": [4.0, 4.0, 4.1, 4.2], "900 K": [3.8, 3.8, 3.8, 3.7]}, "highest_power_factor_over_relaxation_time_1e10_W_per_m_K2_s": {"300 K": 14, "600 K": 27, "900 K": 31}, "doping_at_that_power_factor_per_cm3": {"300 K": 1e+21, "600 K": 1e+21, "900 K": 1e+21}, "seebeck_coefficient_at_that_power_factor_microvolt_per_K": {"300 K": -123, "600 K": -184, "900 K": -216}, "gap_of_these_bands_eV": 4.06}, "ground_state": {"method": "r²SCAN", "program": "dft", "energy_above_hull_meV_per_atom": 0, "magnetic_order": "none"}, "notes_on_the_results": {"notes": ["The bands are r²SCAN's, corrected by a fit to HSE06's own levels at 43 k-points. Near the edges the fit misses a point that is left out of it by about 2 meV, on average.", "The bands have a gap of 4.06 eV, against a gap of 2.71 eV in r²SCAN with spin–orbit coupling. HSE06 places f bands only roughly, so these results would be unreliable if the narrow f bands of La lay near a band edge, which this calculation doesn't tell.", "Within 0.3 eV of their bottom, the conduction bands have minima at a point near k = (0.67, −0.33, 0.04) (2 valleys, in one spin–orbit branch) and at a point near k = (0.33, 0.33, 0.32) (2 valleys, in one spin–orbit branch, 0.06 eV higher). Here k is in the reciprocal axes of the conventional cell. Valleys with a barrier of under 15 meV between them count as one. Where the coupling parts the spins, a valley that is named for a point may lie beside it.", "The highest power factor is sought among the dopings of 10¹⁷ to 10²¹ per cm³ that give the coefficient the carriers' own sign, and leave the Fermi level within 0.5 eV of the gap. At 600 and 900 K it is still rising at one of those limits."]}, "run_times": {"this_property": ["r²SCAN+SOC single point with band energies, 2 runs (9 atoms, 81 k-points): 11 s (bands at 44 k-points) and 24 s (bands at 61 k-points) on 16 vCPUs (Intel Xeon).", "r²SCAN+SOC single point with band energies, 2 runs (9 atoms, 81 k-points): 25 s (bands at 13 k-points) and 29 s (bands at 11 k-points) on 4 vCPUs (Intel Xeon).", "Gaussian-process model of a hybrid's correction to the bands, 3 runs: 1 s each on 4 vCPUs (AMD EPYC), summing to 3 s.", "HSE06+SOC single point with band energies, 2 runs (9 atoms, 4×4×4 k-mesh, light settings): 4.1 min (bands at 12 k-points) and 4.1 min (bands at 18 k-points) on 16 vCPUs (Intel Xeon).", "BoltzTraP2, band interpolation and Boltzmann transport (9 atoms, 12 bands, 76 irreducible k-points): 7 s on 4 vCPUs (AMD EPYC).", "BoltzTraP2, band interpolation and search for valleys (9 atoms, 12 bands, 76 irreducible k-points): 3 s on 4 vCPUs (AMD EPYC).", "Together these used 2.4 vCPU-hours."]}}